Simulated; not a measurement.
{"formula": "Fe2InI8", "space_group": "Cm", "property": "Bader charges", "method": {"name": "r²SCAN+U+rVV10 (U = 2.5 eV on Fe), with Bader's analysis of the density", "program": "our DFT code", "known_error": "In our tests on over 100 crystals, our DFT code's and VASP's mean charges of an element differed by 0.01 e in the median, and by about 0.3 e at most, in perchlorates, where our DFT code's match a calculation with all the electrons."}, "notes": ["Sites are numbered by element in the order of the structure's list, and are given only where an element's atoms differ by 0.05 e or more.", "A Bader charge is not an oxidation state: in a salt it's usually smaller, and in an alloy it also counts how the atoms share the space.", "Our own script averages the atoms' charges, and gives any maximum of the density on a bond between two like atoms of a non-metal or metalloid to those atoms.", "The values leave out spin–orbit coupling.", "The remaining notes are on the crystal's structure and ground state.", "In our tests on five chlorides and bromides, the gap in r²SCAN with a U was up to 1.5 eV too narrow.", "With spin–orbit coupling a gap in r²SCAN+U+rVV10 is usually too narrow, so it needn't be nearer the real one than the gap without.", "r²SCAN+U+rVV10 can choose the wrong magnetic order, or give one to a crystal that really has none.", "With a U, an order of the d orbitals can distort a crystal far more than it really does."], "caution": "The crystal's structure or ground state is in some doubt; see the notes after the results.", "values": {"mean_charges_e": {"Fe": 1.07, "In": 1.2, "I": -0.42}, "charges_of_unlike_sites_e": {"Fe1": 1.01, "Fe2": 1.14, "I1": -0.47, "I2": -0.4, "I3": -0.36, "I4": -0.53, "I5": -0.43, "I6": -0.37}, "mean_basin_volumes_Å3": {"Fe": 14.9, "In": 18.1, "I": 47.4}}, "structure": {"cell": {"a": 14.697, "b": 8.438, "c": 6.91, "beta": 91.46}, "sites": [["Fe", "2a", 0, 0, 0], ["Fe", "2a", 0.3534, 0, 0.2208], ["In", "2a", 0.1724, 0, 0.6146], ["I", "2a", 0.0042, 0, 0.3834], ["I", "2a", 0.3555, 0, 0.8495], ["I", "2a", 0.5161, 0, 0.3347], ["I", "2a", 0.8338, 0, 0.8842], ["I", "4b", 0.0994, 0.2401, 0.8582], ["I", "4b", 0.2635, 0.2376, 0.3656]], "relaxed_in": "r²SCAN+U+rVV10 (U = 2.5 eV on Fe)", "starting_structure": "a calculated one from the Alexandria database"}, "ground_state": {"method": "r²SCAN+U+rVV10", "program": "our DFT code", "energy_above_hull_meV_per_atom": 85, "magnetic_order": "antiferromagnetic"}, "notes_on_the_results": {"notes": ["The remaining notes are on the crystal's structure and ground state.", "The crystal's relaxation began in space group C2/m with 11 atoms in the primitive cell, and didn't keep that symmetry.", "The ground state's band edges weren't searched for again with spin–orbit coupling, so its gap with that may be too wide."]}, "run_times": {"this_property": ["Our DFT code, r²SCAN+U+rVV10 single point with Bader charges (22 atoms, 48 k-points, spin-polarised): 3.9 min on 16 vCPUs (Intel Xeon)."]}}